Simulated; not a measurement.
{"material": "amorphous InGaZnO₄", "defect": "Na in place of Zn", "method": "These results are calculated by density functional theory, in the hybrid HSE06 unless a key names another functional. The film is modelled by 6 periodic cells, with no surface, which were chosen from 8 for a low energy and a wide gap. First the learned potential PET-MAD-S 1.6 quenched them from the melt at about 60 K/ps, with springs to keep hot anions from pairing. r²SCAN then aged each by keeping whichever of over 100 local disturbances lowered it, and r²SCAN+rVV10 relaxed it to zero stress. Plain r²SCAN then relaxed its atoms once more. Each site is a random Zn atom of a cell. The film only relaxes about the defect, and isn't melted or annealed with it, so an impurity that was there during growth may be bonded otherwise. Our plane-wave PAW DFT code relaxed each charge at fixed volume and spin, first in r²SCAN (500 eV) from distorted starts and from the neighbouring charges' structures, and then in HSE06 (450 eV) from the best of those, at the k-point (¼, ¼, ¼), with Γ too for the band edges. Spin–orbit coupling and zero-point motion are left out. Charged cells have Kumagai and Oba's correction, and vertical levels that of Gake et al., both in our own code, with the film's dielectric constants from perturbation theory in r²SCAN, at Γ in one to three of its cells.", "known_error": "In our tests, mostly on vacancies, H and main-group guests in oxides and nitrides, a site's thermodynamic level in HSE06 moved by 0.05 eV in VASP at the same structures (root mean square), by 0.2 in a cell four times as large, and by 0.2 with 60% more starts, which moved a mean of six sites by 0.1. Most hardly moved, and a few by 1 eV or more. Those starts moved HSE06's vertical levels by 0.4 eV, and formation energies in both HSE06 and r²SCAN by 0.2, apart from two sites in Si₃N₄. Where we compared them, HSE06's gaps of such cells lay from about 1.5 eV under measured ones (SiO₂ and AlN) to about 1 over (Nb₂O₅), so whether a level near an edge is in a real film's gap isn't settled.", "check_against_measurements": "In HSE06, eleven vertical levels in amorphous oxides were 0.9 eV from measured absorption, photoemission and detrapping energies (root mean square), which misses our bar of 0.6, though an absorption also has the attraction that these leave out. The error in a change was 1.2 eV, against 2.1 for predicting none. HSE06's thermodynamic levels in two silicate glasses failed against redox potentials in melts: under 80% of pairs were in order, and changes were worse than predicting none. A melt compensates each charge and these cells don't, and the errors follow the defect's charge, by about 1 eV for each unit.", "definitions": "A level is the Fermi level at which two relaxed charges are equal in energy, whatever barrier lies between them. A vertical level keeps the atoms of its first charge, and has no attraction between electron and hole. Each method's edges are its own highest filled and lowest empty levels of the same cell with nothing added. They can be tail states, and they and the film's own traps can lie on the miscoordinated atoms that a fast quench leaves. U is the level at which a charge gains an electron less that at which it loses one. It is given only at sites where every carrier is on or beside the defect, and the spin on the Na changes in both steps with no bond between anions made or broken, so its mean needn't be the difference of the mean levels. A carrier counts as spread if under about half of it lies in a sphere of 15 atoms' volume. So small a cell can't hold a shallow, hydrogen-like state. A state with no unpaired electron is spin-restricted. Each method has its own state of each charge, which is the lowest that it found, except that one with a spread carrier has to be 0.7 eV lower to count, and one with a carrier trapped elsewhere 0.5 eV. Charges that weren't tried can be lower, as the film itself can trap further carriers. A bond is any contact within 0.45 Å of the covalent radii's sum that no third atom bridges at over 80°. Formation energies have the Fermi level at the method's own valence edge, and exchange atoms with bcc Na and hcp Zn. They leave out what the glass itself gained, where undoing the defect shows a gain. If the Na held all the change, its formal valence would be the charge plus 2.", "charges_tried": ["0", "−1"], "sites": 6, "levels": [{"charges": "0/−1", "above_valence_edge_in_hse06_ev": {"mean": 0.84, "standard_deviation": 0.17, "sites": 6}, "below_conduction_edge_in_hse06_ev": {"mean": 1.85, "standard_deviation": 0.15, "sites": 6}, "above_valence_edge_by_site_in_hse06_ev": [0.79, 0.61, 0.77, 0.92, 0.83, 1.13], "above_valence_edge_where_all_carriers_are_on_or_beside_the_defect_in_hse06_ev": {"mean": 0.89, "standard_deviation": 0.14, "sites": 5}, "above_valence_edge_in_r2scan_ev": {"mean": 0.15, "standard_deviation": 0.09, "sites": 6}, "notes_on_hse06": ["At 5 of the 6 sites the spin changes on the atoms beside the Na, and hardly on the Na itself.", "At 1 of the 6 sites a carrier lies mainly on the film's atoms beyond the defect's first neighbours at charge 0, in a trap that the film has anyway or that the defect made."]}], "vertical_levels": [{"from_charge": "0", "to_charge": "−1", "above_valence_edge_in_hse06_ev": {"mean": 2.39, "standard_deviation": 0.1, "sites": 5}, "below_conduction_edge_in_hse06_ev": {"mean": 0.32, "standard_deviation": 0.16, "sites": 5}, "above_valence_edge_by_site_in_hse06_ev": [2.44, null, 2.22, 2.46, 2.46, 2.37], "notes_on_hse06": ["At 1 of the 6 sites there is no value, as a carrier lay away from the defect, the orbital nearest the gap wasn't the defect's, the changed state wasn't found on it, or a calculation failed. The mean leaves such sites out."]}, {"from_charge": "−1", "to_charge": "0", "above_valence_edge_in_hse06_ev": {"mean": 0.13, "sites": 1}, "below_conduction_edge_in_hse06_ev": {"mean": 2.63, "sites": 1}, "above_valence_edge_by_site_in_hse06_ev": [null, null, null, null, null, 0.13], "notes_on_hse06": ["At 5 of the 6 sites there is no value, as a carrier lay away from the defect, the orbital nearest the gap wasn't the defect's, the changed state wasn't found on it, or a calculation failed. The mean leaves such sites out."]}], "states_in_hse06": [{"charge": "0", "sites_by_where_its_carriers_lie": {"on or beside the defect": 5, "some trapped elsewhere in the film": 1}, "sites_where_it_is_the_lowest_of_the_charges_tried_somewhere_in_the_gap": 6, "sites_by_unpaired_electrons": {"1": 6}, "sites_by_element_with_most_spin": {"O": 6}, "the_guests_spin_and_bonds_are_of": "the 5 of these sites with no carrier elsewhere", "spin_on_the_added_Na_where_the_state_has_unpaired_electrons": {"mean": 0.0, "standard_deviation": 0.01, "sites": 5}, "bonds_of_the_added_Na": {"O": {"mean_number": 5.2, "mean_length_angstrom": 2.3}}, "formation_energy_in_r2scan_ev": {"mean": 1.4, "standard_deviation": 0.45, "sites": 6}}, {"charge": "−1", "sites_where_it_is_the_lowest_of_the_charges_tried_somewhere_in_the_gap": 6, "sites_by_unpaired_electrons": {"0": 6}, "bonds_of_the_added_Na": {"O": {"mean_number": 5.0, "mean_length_angstrom": 2.3}, "In": {"mean_number": 0.2, "mean_length_angstrom": 3.0}}, "formation_energy_in_r2scan_ev": {"mean": 1.55, "standard_deviation": 0.47, "sites": 6}}], "film": {"cells": 6, "atoms_in_a_cell": {"Ga": 15, "In": 15, "O": 60, "Zn": 15}, "atoms_of_all_its_cells_by_number_of_bonds_in_r2scan": {"Ga": {"4": 48, "5": 37, "6": 5}, "In": {"5": 43, "6": 47}, "O": {"2": 1, "3": 147, "4": 210, "5": 2}, "Zn": {"3": 1, "4": 60, "5": 28, "6": 1}}, "density_in_r2scan_rvv10_g_per_cm3": 6.09, "static_dielectric_constant_in_r2scan": 12.78, "electronic_dielectric_constant_in_r2scan": 4.14, "gap_in_hse06_ev": 2.69, "gap_in_r2scan_ev": 1.5, "cells_found_to_trap_one_hole_stably_with_nothing_added_in_hse06": "6 of 6", "level_of_that_hole_above_valence_edge_in_hse06_ev": {"mean": 0.62, "standard_deviation": 0.11, "sites": 6}, "cells_found_to_trap_one_electron_stably_with_nothing_added_in_hse06": "0 of 6"}, "run_times": ["a batch of r²SCAN relaxations in our DFT code, 52 runs (105 atoms): 16 to 806 s each on 16 vCPUs (AMD EPYC).", "a batch of r²SCAN single points in our DFT code, 6 runs (105 atoms): 10 to 14 s each on 16 vCPUs (AMD EPYC).", "a batch of HSE06 relaxations in our DFT code, 27 runs (105 atoms): 77 to 2,414 s each on 16 vCPUs (AMD EPYC, Intel Xeon).", "a batch of HSE06 single points in our DFT code, 11 runs (105 atoms): 35 to 480 s each on 16 vCPUs (AMD EPYC)."]}